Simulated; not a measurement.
{"formula": "SrSc2O4", "space_group": "Pnma", "property": "point defect", "of": {"defect": "interstitial H"}, "method": {"name": "HSE06 supercell at one k-point, with the atoms held where r²SCAN left them after a search in PBEsol, and corrected for its size", "program": "VASP 6.6.1, with our DFT code for the band gap and the permittivities, and pydefect 0.10.1 for the correction", "known_error": "Hydrogen's levels were 0.09 eV from measured ones on average in eight semiconductors, though in wide gaps it came out deep where a shallow state is also seen."}, "notes": ["Charges from +1 to −1 were calculated, in a supercell of 84 atoms whose images lie 9.6 Å apart. There, at one mean-value k-point, away from Γ, VASP relaxed eleven defect structures with PBEsol, and then, with r²SCAN, the best at each charge that the defect held. A relaxation stops, often at its first step in the second functional, once it is predicted to gain under 4 meV more in the first or 8 meV in the second, and that gain is counted. One that runs out of steps may have up to 50 meV left. The size correction (after Kumagai and Oba) uses a static permittivity of 16 to 21 by axis.", "Only its likeliest places were calculated, so a lower one may have been missed. Only the nearest neighbours are listed, so longer bonds may be left out.", "The remaining notes are on the crystal's structure and ground state.", "The gap in r²SCAN is typically 20 to 30% too narrow, by our tests."], "caution": "Some of these results are doubtful; see the notes after them.", "structure": {"cell": {"a": 9.696, "b": 3.186, "c": 11.295}, "sites": [["Sr", "4c", 0.2447, 0.25, 0.1537], ["Sc", "4c", 0.0697, 0.25, 0.39], ["Sc", "4c", 0.0787, 0.25, 0.8939], ["O", "4c", 0.0745, 0.25, 0.5737], ["O", "4c", 0.2925, 0.25, 0.8403], ["O", "4c", 0.3835, 0.25, 0.5205], ["O", "4c", 0.4782, 0.25, 0.2834]], "relaxed_in": "r²SCAN", "starting_structure": "a calculated one from the Alexandria database"}, "values": {"host_band_gap_eV": 5.15, "stable_charges": [1, -1], "transition_levels": [{"charges": "+1/-1", "above_valence_band_eV": 4.09, "below_conduction_band_eV": 1.07}]}, "ground_state": {"method": "r²SCAN", "program": "our DFT code", "energy_above_hull_meV_per_atom": 0, "magnetic_order": "none"}, "notes_on_the_results": {"notes": ["VASP then ran HSE06 on four of the defect's structures and on the perfect cell, with the atoms held. Those are the states that were stable in r²SCAN or might become so, and the hybrid hasn't tested any other charge. The valence-band top is the perfect cell's highest level, moved by r²SCAN's step from its k-point to the true top, and the gap of 5.2 eV is HSE06's by our DFT code.", "As the Fermi level rises through the gap, the defect's charge goes from +1 to −1. (+1/−1) lies 4.09 eV above the valence-band top and 1.07 eV below the conduction-band bottom. It takes more than one electron at once (negative U), and there the charge 0 lies 1.03 eV higher by a hydrogen-like estimate.", "Counting from the valence-band top, the study from r²SCAN's energies, in the same gap, has (+1/−1) at 3.95 eV.", "At a charge of +1, it has 1 O at 0.99 Å. At a charge of −1, it has 2 Sc at 1.95 Å, 3 O at 2.06 to 2.29 Å and 1 Sr at 2.16 Å.", "HSE06 often makes so wide a gap too narrow, by a few tenths of an eV or, in the widest, by over 2 eV, so levels may lie further from one edge or both than is given, and one just inside the true gap may be missed.", "The remaining notes are on the crystal's structure and ground state.", "Only estimates put some other structures of this formula higher, so one may still be lower. They rest partly on a stored DFT result in ABINIT's r²SCAN, shifted by a fit to the scale of our DFT code's r²SCAN, and partly on a structure that a learned potential relaxed, and DFT didn't."]}, "run_times": {"this_property": ["Our DFT code, r²SCAN single point (28 atoms, 24 k-points): 12 s on 4 vCPUs (AMD EPYC).", "Our DFT code, HSE06 single point with band energies (28 atoms, 24 k-points, bands at 1 k-point): 1.9 min on 16 vCPUs (AMD EPYC).", "Our DFT code, r²SCAN single point with band energies (28 atoms, 81 k-points, bands at 4 k-points): 7 s on 16 vCPUs (AMD EPYC).", "Our DFT code, r²SCAN DFPT Γ-point phonons, permittivity and Born charges with their ground state (28 atoms, 24 k-points, further k-points of its own for the field's response): 60 s on 16 vCPUs (AMD EPYC).", "pydefect, finite-size charge corrections, 20 runs: 2 to 5 s each on 4 vCPUs (AMD EPYC), summing to 63 s.", "Its runs, timed or not, include those on the perfect crystal, and the semilocal search for the defect's structures."]}}